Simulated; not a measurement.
{"property": "core-level binding energies and their shifts (XPS)", "surface": "bare Ir(111)", "species": "What this step leaves on the surface.", "step": "Ligand's decomposition on a metal, on bare Ir(111): first OMe is adsorbed alone; and in this step it breaks at its C–H bond", "equation": "OMe* → H₂C=O* + H*", "notation": "A star marks what is bound to the surface.", "molecules": ["MeOH, methanol"], "series": ["Core levels after a step on several surfaces: first OMe is adsorbed alone; and in this step it breaks at its C–H bond, changing the surface", "Core levels after a step on bare Ir(111): first L is adsorbed alone; and in this step it breaks at its C–H bond, changing the ligand L"], "slab": "The slab was cut from the bulk crystal, with 4 atomic layers. The lowest 2 are held at the bulk's places. Here its cell has 64 Ir, C, O and 3 H in all, on 1.02 nm², which makes 0.98 of the added species per nm².", "definition": "A binding energy is the energy that takes one electron out of that atom's core shell, with the other electrons relaxed and the nuclei held, as in the main line of an X-ray photoelectron spectrum (XPS). It counts from the Fermi level. For a shift from a gas, the clean face's work function is added. A shift is this line less the other, so that a positive one is a higher binding energy. Its initial-state part is the change in the depth of the shell's Kohn–Sham level without a hole, and its final-state part is the rest, which is negative where the hole is better screened. Satellites, multiplets and vibrations are left out.", "method": "Plane-wave PAW DFT in VASP 6.6.1, in r²SCAN, RPBE and PBEsol, all on that one structure, with a cutoff of 450 eV, real-space projectors, Gaussian smearing of 0.15 eV, a shifted 3×3 mesh, and the Coulomb kernel cut off across the vacuum. The PAW files are Ir, C, O and H. Each energy is the difference of two self-consistent total energies, with and without the hole (ΔSCF). The hole is spherical and has no spin, and the rest of the core is frozen. The runs have no spin. The electron goes to the Fermi level. Our own classical correction, for a charge and its mirror image with the calculated dipole, takes out the repulsion of the hole's periodic images. Charges are Bader's, from critic2, and count the hole's own. They're only a rough guide to a shift, since a hole makes its atom's basin swell, and the border between two atoms of one element moves easily. So a species' gain of Bader electrons overstates what the hole draws from the slab, most of all where its atom is bonded to the surface. A bond here is a distance within about 0.4 Å of the sum of two covalent radii.", "scale": "The calculation gives only differences, so each functional is made to match one measured line of each element, which no shift depends on: O 1s at 539.9 eV in H2O gas (as given by Ozaki et al., 2016); C 1s at 290.84 eV in CH4 gas (as given by Wang and Chong, 2025); Ir 4f7/2 at 60.8 eV from the Fermi level in iridium (as given by the X-Ray Data Booklet).", "known_errors": "Our lab check was on faces of metals, clean and with atoms or small molecules. r²SCAN missed 19 measured shifts of the substrate's own top atoms by 0.07 eV on average, or 20% of their mean size (RPBE by 0.06 eV and PBEsol by 0.06 eV), and by 0.1 at most, and had the right sign in 15 of the 15 of 0.2 eV or more. It missed 34 binding energies by 0.20 eV on average, or 0.05% (RPBE by 0.26 eV and PBEsol by 0.27 eV), and by 0.7 at most. In a change of those from one species or surface to another it missed by 0.29 eV, or 23% of the changes' mean size. That met our own marks. On the molecules by which we chose the PAW files, r²SCAN's shifts differed on average from those of all-electron PySCF, whose whole core relaxes, by 0.03 eV for O (2%; 8 molecules; 0.05 eV in the final-state part alone) and 0.05 eV for C (1%; 10 molecules; 0.03 eV in the final-state part alone). No all-electron calculation has tested the frozen core of Ir. In tests on Al, Cu or Ru, a line moved by 0.02 eV on average and 0.07 at most with the holes twice as far apart, at the same coverage (6 holes, in PBEsol); by 0.01 eV on average and 0.02 at most with a finer k-mesh (6 holes, in PBEsol); by 0.04 eV on average and 0.14 at most with a cutoff of 600 eV and exact projectors (6 holes, in r²SCAN). At the top of a tall species the holes' distance moved one by 0.11 eV. No thicker slab of a metal was tested. No shift of a surface species from a free molecule was checked against measurements, and such a one also has the error of the face's vacuum level. The lines are for this coverage, and include the field of the species in the other cells. In three PBEsol tests outside metals, a quarter of the coverage moved a line by 0.14 to 0.37 eV, or 14 to 27% of the species' change to the vacuum level. A line also depends on its structure: bonds 0.02 Å shorter moved one molecule's Hf 4f by 0.22 eV.", "substrate": {"about": "Its own lines are of a hole in a supercell of 64 atoms of the bulk crystal, at the slab's calculated lattice. The scales' crystals have lattices of their own, so even a pure metal's line can differ a little from the one that sets its scale.", "binding_energy_eV": {"Ir 4f7/2": {"r²SCAN": 60.81, "RPBE": 60.81, "PBEsol": 60.81}}, "clean_face's_work_function_eV": {"r²SCAN": 5.56, "RPBE": 5.35, "PBEsol": 5.64}, "work_function_with_the_species_in_r²SCAN_eV": 5.28}, "lines": [{"line": "O 1s", "atom": "O1", "which_is": "O in CH2O, bonded to C, and to 2 Ir of the surface", "atoms_like_it_with_itself": 1, "bond_lengths_ang": {"C": [1.42], "surface Ir": [2.16, 2.16]}, "height_over_the_clean_face's_outermost_heavy_atom_ang": 1.7, "binding_energy_eV": {"r²SCAN": 530.47, "RPBE": 530.6, "PBEsol": 530.78}, "shifts": [{"from": "free MeOH's O bonded to H and C", "eV": {"r²SCAN": -3.07, "RPBE": -3.14, "PBEsol": -2.75}, "initial-state_part_in_r²SCAN_eV": 2.35, "final-state_part_in_r²SCAN_eV": -5.42}], "in_r²SCAN": {"bader_charge_without_and_with_the_hole_e": [-0.94, -0.68], "species'_gain_of_bader_electrons_with_the_hole": 0.77, "correction_for_the_hole's_images_already_included_eV": 0.0}}, {"line": "C 1s", "atom": "C2", "which_is": "C in CH2O, bonded to 2 H and O, and to Ir of the surface", "atoms_like_it_with_itself": 1, "bond_lengths_ang": {"H": [1.09, 1.09], "O": [1.42], "surface Ir": [2.08]}, "height_over_the_clean_face's_outermost_heavy_atom_ang": 2.0, "binding_energy_eV": {"r²SCAN": 284.32, "RPBE": 284.4, "PBEsol": 284.46}, "shifts": [{"from": "free MeOH's C bonded to 3 H and O", "eV": {"r²SCAN": -2.62, "RPBE": -2.68, "PBEsol": -2.38}, "initial-state_part_in_r²SCAN_eV": 1.41, "final-state_part_in_r²SCAN_eV": -4.03}], "in_r²SCAN": {"bader_charge_without_and_with_the_hole_e": [0.33, -0.54], "species'_gain_of_bader_electrons_with_the_hole": 0.81, "correction_for_the_hole's_images_already_included_eV": -0.02}}, {"line": "Ir 4f7/2", "atom": "Ir3", "which_is": "surface Ir bonded to 9 Ir, and to C of the species", "atoms_like_it_with_itself": 1, "bond_lengths_ang": {"Ir": "2.69 to 2.76", "species C": [2.08]}, "height_over_the_clean_face's_outermost_heavy_atom_ang": 0.1, "binding_energy_eV": {"r²SCAN": 60.45, "RPBE": 60.46, "PBEsol": 60.45}, "shifts": [{"from": "the substrate's own line", "eV": {"r²SCAN": -0.36, "RPBE": -0.35, "PBEsol": -0.35}, "initial-state_part_in_r²SCAN_eV": -0.5, "final-state_part_in_r²SCAN_eV": 0.14}], "in_r²SCAN": {"bader_charge_without_and_with_the_hole_e": [0.05, -0.12], "correction_for_the_hole's_images_already_included_eV": 0.0}}, {"line": "Ir 4f7/2", "atom": "Ir4", "which_is": "surface Ir bonded to H and 9 Ir", "atoms_like_it_with_itself": 3, "bond_lengths_ang": {"H": [1.91], "Ir": "2.68 to 2.77"}, "height_over_the_clean_face's_outermost_heavy_atom_ang": 0.0, "binding_energy_eV": {"r²SCAN": 60.35, "RPBE": 60.36, "PBEsol": 60.36}, "shifts": [{"from": "the substrate's own line", "eV": {"r²SCAN": -0.46, "RPBE": -0.45, "PBEsol": -0.44}, "initial-state_part_in_r²SCAN_eV": -0.47, "final-state_part_in_r²SCAN_eV": 0.01}], "in_r²SCAN": {"bader_charge_without_and_with_the_hole_e": [-0.03, -0.18], "correction_for_the_hole's_images_already_included_eV": 0.0}}, {"line": "Ir 4f7/2", "atom": "Ir5", "which_is": "surface Ir bonded to 9 Ir, and to O of the species", "atoms_like_it_with_itself": 2, "bond_lengths_ang": {"Ir": "2.67 to 2.78", "species O": [2.16]}, "height_over_the_clean_face's_outermost_heavy_atom_ang": 0.1, "binding_energy_eV": {"r²SCAN": 60.59, "RPBE": 60.59, "PBEsol": 60.6}, "shifts": [{"from": "the substrate's own line", "eV": {"r²SCAN": -0.21, "RPBE": -0.22, "PBEsol": -0.21}, "initial-state_part_in_r²SCAN_eV": -0.24, "final-state_part_in_r²SCAN_eV": 0.03}], "in_r²SCAN": {"bader_charge_without_and_with_the_hole_e": [0.15, -0.02], "correction_for_the_hole's_images_already_included_eV": 0.0}}], "agreement_of_the_functionals": {"shifts_whose_sign_they_agree_on": 5, "shifts_whose_sign_they_disagree_on": 0, "their_mean_span": "0.15 eV, or 11% of the shifts' mean size"}, "clean_face's_top_atoms'_binding_energies_in_r²SCAN_eV": ["Ir bonded to 9 Ir, 0.0 Å deep: 60.34", "Ir bonded to 12 Ir, 2.2 Å deep: 60.96"], "structure": {"about": "In Å, with z along the outward normal. The atoms with lines are numbered, and the rest of the species and the slab's nearest atoms follow.", "cell_ang": [[10.844, 0.0, 0.0], [-5.422, 9.391, 0.0], [0.0, 0.0, 20.0]], "atoms": ["O1 0.00 0.00 0.00", "C2 1.20 0.70 0.27", "Ir3 1.87 1.08 -1.66", "Ir4 3.18 3.44 -1.71", "Ir5 -0.88 1.04 -1.68", "H 0.98 1.62 0.81", "H 1.89 0.05 0.81", "H 4.59 2.64 -0.70", "Ir 0.46 -1.28 -1.67", "Ir -2.18 1.85 -3.87", "Ir 1.86 4.20 -3.91", "Ir 1.85 5.76 -1.74", "Ir 0.49 3.45 -1.74", "Ir 4.57 1.04 -1.71", "Ir -3.57 1.07 -1.73", "Ir 3.21 1.86 -3.91", "Ir 4.57 4.21 -3.91", "Ir -0.85 -0.49 -3.92", "Ir 4.56 5.77 -1.73", "Ir -2.26 -1.30 -1.75", "Ir 1.86 -0.48 -3.90", "Ir 0.51 1.85 -3.90", "Ir -2.21 3.42 -1.73", "Ir 3.23 -1.29 -1.74", "Ir 5.95 3.44 -1.71"]}, "run_times": ["the ground state of a slab in VASP, in PBEsol and then RPBE and then r²SCAN (69 atoms): 1,692 s on 16 vCPUs (Intel Xeon).", "a core hole of a slab in VASP, in PBEsol and then RPBE and then r²SCAN, 5 runs (69 atoms): 2,072 to 2,516 s each on 16 vCPUs (AMD EPYC, Intel Xeon)."]}